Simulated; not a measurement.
{"formula": "La3PtZn3", "space_group": "Imm2", "property": "electric field gradients and quadrupole couplings", "method": {"name": "r²SCAN", "program": "dft", "known_error": "These runs use's own PAW data, which differ from the ground state's."}, "notes": ["The gradients are for atoms at rest. Vzz is the tensor's principal value of largest size. A coupling is the size of eQVzz/h, for the isotope's tabulated quadrupole moment Q (Stone, IAEA, INDC(NDS)-0833, 2021). A site's number counts its element's sites in the structure's order.", "Spin–orbit coupling is left out, which can move the gradients at and beside Pt. In our tests it moved some heavy elements' by next to nothing, and Bi's in Bi₂Se₃ by over half.", "We haven't compared a gradient at Pt with measurement, so the known error doesn't cover it."], "values": {"sites": {"La1": {"Vzz_1e21_V_per_m2": 2.07, "asymmetry": 0.01, "isotope": "139La", "quadrupole_coupling_size_MHz": 10.3, "highest_NQR_line_MHz": 2.21}, "La2": {"Vzz_1e21_V_per_m2": 3.76, "asymmetry": 0.25, "isotope": "139La", "quadrupole_coupling_size_MHz": 18.7, "highest_NQR_line_MHz": 3.99}, "La3": {"Vzz_1e21_V_per_m2": -4.16, "asymmetry": 0.26, "isotope": "139La", "quadrupole_coupling_size_MHz": 20.7, "highest_NQR_line_MHz": 4.41}, "Pt": {"Vzz_1e21_V_per_m2": 41.2, "asymmetry": 0.02, "Vzz_axis": "along a"}, "Zn1": {"Vzz_1e21_V_per_m2": 7.59, "asymmetry": 0.2, "isotope": "67Zn", "quadrupole_coupling_size_MHz": 22.4, "highest_NQR_line_MHz": 6.66}, "Zn2": {"Vzz_1e21_V_per_m2": 6.77, "asymmetry": 0.49, "isotope": "67Zn", "quadrupole_coupling_size_MHz": 20.0, "highest_NQR_line_MHz": 5.74}, "Zn3": {"Vzz_1e21_V_per_m2": 8.44, "asymmetry": 0.42, "isotope": "67Zn", "quadrupole_coupling_size_MHz": 24.9, "highest_NQR_line_MHz": 7.23}}}, "structure": {"cell": {"a": 3.923, "b": 4.545, "c": 19.865}, "sites": [["La", "2a", 0, 0, 0], ["La", "2a", 0, 0, 0.3669], ["La", "2b", 0, 0.5, 0.1733], ["Pt", "2b", 0, 0.5, 0.6129], ["Zn", "2a", 0, 0, 0.5423], ["Zn", "2a", 0, 0, 0.8137], ["Zn", "2b", 0, 0.5, 0.7444]], "relaxed_in": "r²SCAN", "starting_structure": "a calculated one from the Alexandria database"}, "ground_state": {"method": "r²SCAN", "program": "dft", "energy_above_hull_meV_per_atom": 52, "magnetic_order": "none"}, "notes_on_the_results": {"notes": ["By Löwdin's projections in the DFT code, Pt's d orbitals hold 9.07 electrons, and dxy + dx²−y² − (dxz + dyz)/2 − dz² is −0.01, with z along the axis of Vzz. These counts move charge from anions to cations, so they compare only between sites with like neighbours, and to about 0.03 electron. A positive imbalance makes Vzz more positive, but uneven p orbitals, which aren't counted, often outweigh it.", "The gradient at Pt is what is left of large parts that cancel.", "At La1, La2, La3, Zn1, Zn2 and Zn3, a coarser mesh of k-points may change the gradient by up to a quarter, or by 0.04 × 10²¹ V/m² where it is small."]}, "run_times": {"this_property": ["r²SCAN single point with electric field gradients (7 atoms, 2,160 k-points): 5.9 min on 4 vCPUs (Intel Xeon).", "r²SCAN single point with electric field gradients on a coarser k-mesh as a check (7 atoms, 1,024 k-points): 96 s on 4 vCPUs (Intel Xeon).", "r²SCAN single point (7 atoms, 512 k-points): 62 s on 4 vCPUs (AMD EPYC).", "Together these used 34 vCPU-minutes."]}}